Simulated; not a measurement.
{"formula": "Ba2GaHP4O14", "space_group": "P-1", "property": "effective masses", "method": {"name": "r²SCAN without spin–orbit coupling or phonons, as the bare bands' conductivity masses, averaged over each edge's carriers at 300 K", "program": "The DFT code and BoltzTraP2 26.3.1", "known_error": "We have no test on bands as narrow as its holes', whose masses depend strongly on the functional, and whose real carriers often hop as small polarons, while in our tests the electrons' masses of 12 semiconductors were 8% off HSE06's."}, "notes": ["A carrier's mass is the harmonic mean over directions.", "The distance to the next band is the least at one k-point, among the states within 0.1 eV of the edge.", "Coordinates of k are in the reciprocal axes of the conventional cell.", "The remaining notes are on the crystal's structure and ground state.", "The gap in r²SCAN is typically 20 to 30% too narrow, by our tests."], "structure": {"cell": {"a": 4.796, "b": 7.635, "c": 8.546, "alpha": 107.99, "beta": 97.06, "gamma": 106.26}, "sites": [["Ba", "2i", 0.1582, 0.4728, 0.7411], ["Ga", "1a", 0, 0, 0], ["H", "1b", 0, 0, 0.5], ["P", "2i", 0.3757, 0.1698, 0.375], ["P", "2i", 0.4491, 0.8165, 0.1383], ["O", "2i", 0.1546, 0.1482, 0.4888], ["O", "2i", 0.2235, 0.1316, 0.8682], ["O", "2i", 0.2552, 0.2031, 0.2158], ["O", "2i", 0.2559, 0.8387, 0.9945], ["O", "2i", 0.3317, 0.671, 0.5304], ["O", "2i", 0.3357, 0.6119, 0.1401], ["O", "2i", 0.4176, 0.9586, 0.3131]], "relaxed_in": "r²SCAN", "starting_structure": "a measured one from the Crystallography Open Database"}, "values": {"electron_mass_mₑ": 0.52, "electron_masses_by_direction_mₑ": {"at 13° from the normal to the ab plane": 0.5, "at 25° from a": 0.53, "at 6° from b": 0.54}, "electron_density_of_states_mass_mₑ": 0.51, "effective_density_of_conduction_states_at_300_K_per_cm3": 9.3e+18, "conduction_bottom_at": "Γ", "distance_to_the_next_conduction_band_eV": 1.35, "hole_mass_mₑ": 5.1, "hole_masses_by_direction_mₑ": {"at 14° from the normal to the bc plane": 2.9, "at 9° from [1−11]": 5.3, "at 7° from [011]": 18}, "hole_density_of_states_mass_mₑ": 7.7, "effective_density_of_valence_states_at_300_K_per_cm3": 5.3e+20, "valence_top_at": "zone-boundary point k = (0, 0.5, −0.5)", "distance_to_the_next_valence_band_eV": 0.07}, "ground_state": {"method": "r²SCAN", "program": "dft", "energy_above_hull_meV_per_atom": 0, "magnetic_order": "none"}, "run_times": {"this_property": ["r²SCAN single point with band energies, 5 runs (22 atoms, 40 k-points): from 14 s (bands at 196 k-points) to 21 s (bands at 320 k-points) on 16 vCPUs (AMD EPYC), summing to 89 s.", "r²SCAN single point with band energies (22 atoms, 40 k-points, bands at 1 k-point): 16 s on 4 vCPUs (AMD EPYC).", "BoltzTraP2, band interpolation and Boltzmann transport (22 atoms, 6 bands, 575 irreducible k-points): 8 s on 4 vCPUs (AMD EPYC).", "Together these used 25 vCPU-minutes."]}}